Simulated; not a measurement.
{"formula": "SrCu4Sn", "space_group": "F-43m", "property": "orbital make-up of the electronic states", "method": {"name": "r²SCAN, with Löwdin's projections of the states", "program": "our DFT code", "known_error": "In our tests on 61 crystals, our DFT code and VASP agreed within 0.05 eV on a centre and 1 point on a share nine times in ten, but another choice of orbitals often changes a share by 10 to 60% of itself, and typically moves a centre by 0.1 eV, or by 0.3 for an early metal's d and 0.7 for a metal's p."}, "notes": ["Our DFT code projects the states on free atoms' orbitals, made orthogonal by Löwdin's method, and our own script averages over energy, so counts and shares are approximate.", "A shell's centre is the mean energy of the middle 80% of its filled states, over all its element's atoms, and its marks are the means around their 10% and 90% points. Its count includes its share of the bonds, so a formally empty shell has one too.", "Energies are from the valence-band top, and states are counted down to −12 eV, or −17 for Sn 5s and Sn 5p. A shell may have gaps between its marks, so its centre is a mean and needn't be a level. Weight in a distant band can pull a mark far out, and the centre too.", "The shares of the highest filled and the lowest empty state are means over any states that are degenerate with them. Those within 0.3 eV can differ, since a flatter band nearby can outweigh that state.", "The empty d shell of Sr is projected on for the shares, and not for the counts.", "The d shell of Sr is wide enough to take in part of the neighbours' states, so its weight in the filled states can be too high.", "These states are calculated without spin–orbit coupling, which would split Sn 5p.", "The remaining notes are on the crystal's structure and ground state.", "In an intermetallic compound, boride, carbide or silicide of a transition metal, the gap in r²SCAN can be too wide as well as too narrow."], "caution": "Some of these results are doubtful; see the notes after them.", "structure": {"cell": {"a": 7.355}, "sites": [["Sr", "4a", 0, 0, 0], ["Cu", "16e", 0.6244, 0.6244, 0.6244], ["Sn", "4c", 0.25, 0.25, 0.25]], "relaxed_in": "r²SCAN", "starting_structure": "a calculated one from the Alexandria database"}, "values": {"filled_shells": {"Cu 3d": {"electrons_per_atom": 9.8, "centre_eV": -2.81, "lower_mark_eV": -3.8, "upper_mark_eV": -1.9}, "Sn 5s": {"electrons_per_atom": 1.6, "centre_eV": -7.38, "lower_mark_eV": -8.7, "upper_mark_eV": -2.6}, "Sn 5p": {"electrons_per_atom": 3.6, "centre_eV": -2.56, "lower_mark_eV": -5.4, "upper_mark_eV": -0.4}}, "shares_within_0.3_eV_of_the_valence_band_top_percent": {"Sn 5p": 43, "Cu 3d": 24, "Sr 4d": 17, "the rest": 16}, "shares_within_0.3_eV_of_the_conduction_band_bottom_percent": {"Sn 5s": 13, "Sn 5p": 10, "Cu 3d": 10, "Sr 4d": 8, "the rest": 58}, "shares_of_the_highest_filled_state_percent": {"Sn 5p": 50, "Sr 4d": 22, "Cu 3d": 21, "the rest": 7}, "shares_of_the_lowest_empty_state_percent": {"Sn 5p": 18, "Cu 3d": 12, "Sr 4d": 8, "the rest": 62}}, "ground_state": {"method": "r²SCAN", "program": "our DFT code", "energy_above_hull_meV_per_atom": 172, "magnetic_order": "none"}, "notes_on_the_results": {"notes": ["The rest of the states lies in shells that aren't named, such as most elements' outer s, or in no orbital, as between the atoms. At the conduction-band bottom it is so large that the named shells are a poor description. Most metals' empty p shells aren't projected on, so their neighbours' counts and shares take in part of that weight."]}, "run_times": {"this_property": ["Our DFT code, r²SCAN single point with density of states, 2 runs (6 atoms, 7×7×7 k-mesh, 13×13×13 k-mesh for the density of states): 36 to 38 s each on 4 vCPUs (Intel Xeon).", "Of these, the runs added for the analysis of the shells (methods run: r²SCAN) used 2.5 vCPU-minutes.", "Of these, the runs added for the analysis of the band edges (methods run: r²SCAN) used 2.4 vCPU-minutes.", "A calculation may also rest on runs that weren't added for it."]}}